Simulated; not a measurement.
{"formula": "BaZnMn2F8", "space_group": "P2/m", "property": "orbital make-up of the electronic states", "method": {"name": "r²SCAN+U (U = 1.7 eV on Mn), with Löwdin's projections of the states", "program": "our DFT code", "known_error": "In our tests on eleven compounds of Cr to Ni, VASP's U, which acts on other orbitals than our DFT code's, gave the d states 1 to 9 points more of the valence edge, in one made the lowest empty state another band's, and moved the d states' centre up by up to 0.4 eV and the anion's p down by up to 0.6 in the five where those were compared, while another choice of orbitals often changes a share by 10 to 60% of itself."}, "notes": ["Our DFT code projects the states on free atoms' orbitals, made orthogonal by Löwdin's method, and our own script averages over energy, so counts and shares are approximate.", "A shell's centre is the mean energy of the middle 80% of its filled states, over all its element's atoms, and its marks are the means around their 10% and 90% points. Its count includes its share of the bonds, so a formally empty shell has one too.", "What a shell has below the lowest energy that is counted, as in the 2s bands of N, O and F, is left out, so its count can be short.", "In our tests against measurement (in arXiv:1505.05245 and arXiv:2007.11150), r²SCAN put the d states of Zn and Cd 1.6 to 3.2 eV too high.", "Energies are from the valence-band top, and states are counted down to −12 eV, or −17 for Ba 5p and Zn 3d. A shell may have gaps between its marks, so its centre is a mean and needn't be a level. Weight in a distant band can pull a mark far out, and the centre too.", "The U lowers the filled states of the shell that it acts on and raises the empty ones, so these figures depend on its size.", "The shares of the highest filled and the lowest empty state are means over any states that are degenerate with them. Those within 0.3 eV can differ, since a flatter band nearby can outweigh that state.", "The empty d shell of Ba is projected on for the shares, and not for the counts.", "The d shell of Ba is wide enough to take in part of the neighbours' states, so its weight in the filled states can be too high.", "These states are calculated without spin–orbit coupling, which would split Ba 5p.", "The remaining notes are on the crystal's structure and ground state.", "In our tests on five chlorides and bromides, the gap in r²SCAN with a U was up to 1.5 eV too narrow. We have tested no fluoride, whose gap may be several eV too narrow.", "r²SCAN+U can choose the wrong magnetic order, or give one to a crystal that really has none."], "caution": "Some of these results are doubtful; see the notes after them.", "values": {"filled_shells": {"Ba 5p": {"electrons_per_atom": 5.9, "centre_eV": -10.69, "lower_mark_eV": -10.8, "upper_mark_eV": -8.4}, "Zn 3d": {"electrons_per_atom": 10.0, "centre_eV": -4.36, "lower_mark_eV": -5.8, "upper_mark_eV": -2.4}, "Mn 3d": {"electrons_per_atom": 5.1, "centre_eV": -1.84, "lower_mark_eV": -4.6, "upper_mark_eV": -0.3}, "F 2p": {"electrons_per_atom": 5.8, "centre_eV": -3.83, "lower_mark_eV": -5.5, "upper_mark_eV": -2.2}}, "shares_within_0.3_eV_of_the_valence_band_top_percent": {"Mn 3d": 65, "F 2p": 30, "Zn 3d": 2, "the rest": 3}, "shares_within_0.3_eV_of_the_conduction_band_bottom_percent": {"Ba 5d": 3, "F 2p": 3, "Mn 3d": 2, "the rest": 92}, "shares_of_the_highest_filled_state_percent": {"Mn 3d": 64, "F 2p": 32, "Zn 3d": 2, "the rest": 2}, "shares_of_the_lowest_empty_state_percent": {"Ba 5d": 2, "Mn 3d": 2, "F 2p": 1, "the rest": 95}}, "structure": {"cell": {"a": 4.843, "b": 7.019, "c": 5.118, "beta": 92.03}, "sites": [["Ba", "1a", 0, 0, 0], ["Zn", "1b", 0, 0.5, 0], ["Mn", "2l", 0.5, 0.2702, 0.5], ["F", "2m", 0.4235, 0, 0.722], ["F", "2n", 0.3256, 0.5, 0.7278], ["F", "4o", 0.1665, 0.2987, 0.238]], "relaxed_in": "r²SCAN+U (U = 1.7 eV on Mn)", "starting_structure": "a calculated one from the Alexandria database"}, "ground_state": {"method": "r²SCAN+U", "program": "our DFT code", "energy_above_hull_meV_per_atom": 101, "magnetic_order": "antiferromagnetic"}, "notes_on_the_results": {"notes": ["The highest energy at which Ba 5p holds most of the states is −10.49 eV, and the next band begins 3.95 eV above that.", "The rest of the states lies in shells that aren't named, such as most elements' outer s, or in no orbital, as between the atoms. At the conduction-band bottom it is so large that the named shells are a poor description. Most metals' empty p shells aren't projected on, so their neighbours' counts and shares take in part of that weight."]}, "run_times": {"this_property": ["Our DFT code, r²SCAN+U single point with density of states, 2 runs (12 atoms, 100 k-points, 1,056-point k-mesh for the density of states, spin-polarised): 72 to 87 s each on 16 vCPUs (AMD EPYC).", "Of these, the runs added for the analysis of the shells (methods run: r²SCAN+U) used 19 vCPU-minutes.", "Of these, the runs added for the analysis of the band edges (methods run: r²SCAN+U) used 23 vCPU-minutes.", "A calculation may also rest on runs that weren't added for it."]}}